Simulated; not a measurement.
{"formula": "Ag2CdSiTe2Se2", "space_group": "C2", "property": "point defect", "of": {"defect": "Te vacancy"}, "method": {"name": "DD-RSH-CAM supercell at one k-point, with the atoms held where r²SCAN+rVV10 left them after a search in PBEsol, and corrected for its size", "program": "VASP 6.6.1, with our DFT code for the band gap and the permittivities, and pydefect 0.10.1 for the correction", "known_error": "Seven anion vacancies' levels were 0.2 eV from measured ones on average."}, "notes": ["Charges from +2 to −2 were calculated, in a supercell of 48 atoms whose images lie 11.4 Å apart. There, at one mean-value k-point, away from Γ, VASP relaxed 16 defect structures with PBEsol, and then, with r²SCAN+rVV10, the best at each charge that the defect held. A relaxation stops, often at its first step in the second functional, once it is predicted to gain under 4 meV more in the first or 8 meV in the second, and that gain is counted. One that runs out of steps may have up to 50 meV left. The size correction (after Kumagai and Oba) uses a static permittivity of 10.2 to 11.5 by axis.", "The remaining notes are on the crystal's structure and ground state.", "r²SCAN+rVV10 puts Cu's and Ag's filled d levels too high, so such a compound's gap is typically 0.6 to 1.1 eV too narrow, and can close.", "With spin–orbit coupling a gap in r²SCAN+rVV10 is usually too narrow, so it needn't be nearer the real one than the gap without."], "caution": "Some of these results are doubtful; see the notes after them.", "values": {"host_band_gap_eV": 1.6, "stable_charges": [2, 0, -1, -2], "transition_levels": [{"charges": "+2/0", "above_valence_band_eV": 0.5, "below_conduction_band_eV": 1.09}, {"charges": "0/-1", "above_valence_band_eV": 1.01, "below_conduction_band_eV": 0.58}, {"charges": "-1/-2", "above_valence_band_eV": 1.38, "below_conduction_band_eV": 0.22}]}, "structure": {"cell": {"a": 13.541, "b": 6.044, "c": 6.004, "beta": 114.75}, "sites": [["Ag", "4c", 0.2487, 0, 0.2842], ["Cd", "2a", 0, 0.533, 0], ["Si", "2b", 0, 0.051, 0.5], ["Te", "4c", 0.1277, 0.8039, 0.8387], ["Se", "4c", 0.1102, 0.253, 0.3738]], "relaxed_in": "r²SCAN+rVV10", "starting_structure": "a calculated one from the Open Quantum Materials Database"}, "ground_state": {"method": "r²SCAN+rVV10", "program": "our DFT code", "energy_above_hull_meV_per_atom": 60, "magnetic_order": "none"}, "notes_on_the_results": {"notes": ["VASP then ran DD-RSH-CAM on five of the defect's structures and on the perfect cell, with the atoms held. Those are the states that were stable in r²SCAN or might become so, and the hybrid hasn't tested any other charge. The valence-band top is the perfect cell's highest level, moved by r²SCAN's step from its k-point to the true top, and the gap of 1.6 eV is DD-RSH-CAM's by our DFT code. These values leave out spin–orbit coupling, which narrows the ground state's gap by 0.11 eV. DD-RSH-CAM's share of exact exchange falls from 100% at short range to 12% at long range, which is the inverse of the crystal's electronic permittivity, and is half way between at 0.4 Å.", "As the Fermi level rises through the gap, the defect's charge goes from +2 to 0, then −1, then −2. (+2/0) lies 0.50 eV above the valence-band top and 1.09 eV below the conduction-band bottom. It takes more than one electron at once (negative U), and there the charge +1 lies 0.25 eV higher. (0/−1) lies 1.01 eV above the valence-band top and 0.58 eV below the conduction-band bottom. (−1/−2) lies 1.38 eV above the valence-band top and 0.22 eV below the conduction-band bottom.", "Counting from the valence-band top, the study from r²SCAN+rVV10's energies, in HSE06's gap of 1.3 eV, has (+2/0) at 0.22 eV; (0/−1) at 0.93 eV; (−1/−2) at 1.14 eV. That puts (+2/0) 1.11 eV, (0/−1) 0.40 eV and (−1/−2) 0.19 eV below HSE06's conduction-band bottom.", "At a charge of +2, one Ag atom nearby moves 1.0 Å away from the site, and then has 2 Se at 2.53 to 2.59 Å and 1 Te at 2.71 Å, while 2 other Ag atoms move 0.5 to 0.6 Å. At a charge of 0, one Ag atom nearby moves 3.2 Å, into the empty site, and then has 1 Si at 2.55 Å, 2 Ag at 2.74 to 3.08 Å, 1 Cd at 2.82 Å, 2 Se at 2.86 Å and 1 Te at 2.88 Å, while one other Ag atom moves 3.1 Å. At a charge of −1, with one unpaired electron and 59% of the atoms' spin on one Cd, one Si, one Te and two Ag, one Ag atom nearby moves 2.0 Å towards the site, and then has 1 Ag at 2.64 Å, 1 Si at 2.64 Å, 1 Se at 2.70 Å and 1 Cd at 2.86 Å, while one other Ag atom moves 2.0 Å towards the site. At a charge of −2, one Ag atom nearby moves 2.2 Å, into the empty site, and then has 1 Si at 2.48 Å, 1 Cd at 2.74 Å, 1 Ag at 2.77 Å and 1 Se at 2.97 Å.", "That near the conduction-band bottom, and at so high a charge, (−1/−2) may not lie in the gap at all, given the error of the correction for the cell's size.", "At a charge of 0 and −2 it has in effect become Ag on Te's site beside a vacancy of Ag. No barrier to that change was calculated, so a plain vacancy may persist, with other levels. Only the nearest neighbours are listed, so longer bonds may be left out."]}, "run_times": {"this_property": ["Our DFT code, r²SCAN DFPT permittivity and Born charges with their ground state (8 atoms, 96 k-points, 320-point k-mesh for the density and further k-points of its own for the field's response): 3.1 min on 4 vCPUs (AMD EPYC 9R05).", "Our DFT code, RPA@r²SCAN dielectric matrix at one q-point with its ground state (8 atoms, 4 k-points, 931 empty bands, 150 eV screening cutoff): 25 s on 16 vCPUs (AMD EPYC).", "Our DFT code, DD-RSH-CAM single point (8 atoms, 75 k-points): 2.2 min on 16 vCPUs (Intel Xeon).", "Our DFT code, DD-RSH-CAM's screened stand-in single point with band energies (8 atoms, 75 k-points, bands at 2 k-points): 3.2 min on 16 vCPUs (AMD EPYC).", "Our DFT code, r²SCAN single point, 2 runs (8 atoms): 10 s (48 k-points) and 22 s (200 k-points) on 4 vCPUs.", "Our DFT code, r²SCAN single point with band energies, 3 runs (8 atoms, 96 k-points): from 16 s (bands at 17 k-points) to 44 s (bands at 180 k-points) on 4 vCPUs, summing to 96 s.", "Our DFT code, HSE06 single point with band energies (8 atoms, 75 k-points, bands at 2 k-points): 2.4 min on 16 vCPUs (AMD EPYC).", "Our DFT code, HSE06 single point (8 atoms, 75 k-points): 1.8 min on 16 vCPUs (AMD EPYC).", "Our DFT code, r²SCAN single point with band energies (8 atoms, 100 k-points, bands at 4 k-points): 16 s on 4 vCPUs (AMD EPYC).", "Our DFT code, r²SCAN DFPT Γ-point phonons, permittivity and Born charges with their ground state (8 atoms, 96 k-points, 648-point k-mesh for the density and further k-points of its own for the field's response): 3.2 min on 16 vCPUs (AMD EPYC).", "pydefect, finite-size charge corrections, 24 runs: 2 to 3 s each on 4 vCPUs, summing to 55 s.", "Its runs, timed or not, include those on the perfect crystal, and the semilocal search for the defect's structures."]}}